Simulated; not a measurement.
{"formula": "BeAl2SiN4", "space_group": "I-42m", "property": "Bader charges", "method": {"name": "r²SCAN, with Bader's analysis of the density", "program": "our DFT code", "known_error": "In our tests on over 100 crystals, our DFT code's and VASP's mean charges of an element differed by 0.01 e in the median, and by about 0.3 e at most, in perchlorates, where our DFT code's match a calculation with all the electrons."}, "notes": ["A Bader charge is not an oxidation state: in a salt it's usually smaller, and in an alloy it also counts how the atoms share the space.", "Our own script averages the atoms' charges, and gives any maximum of the density on a bond between two like atoms of a non-metal or metalloid to those atoms.", "The remaining notes are on the crystal's structure and ground state.", "The gap in r²SCAN is typically 20 to 30% too narrow, by our tests."], "values": {"mean_charges_e": {"Be": 1.73, "Al": 2.48, "Si": 3.15, "N": -2.46}, "mean_basin_volumes_Å3": {"Be": 1.7, "Al": 3.7, "Si": 3.2, "N": 15.7}}, "structure": {"cell": {"a": 4.22, "c": 8.446}, "sites": [["Be", "2a", 0, 0, 0], ["Al", "4d", 0, 0.5, 0.25], ["Si", "2b", 0, 0, 0.5], ["N", "8i", 0.2435, 0.2435, 0.3831]], "relaxed_in": "r²SCAN", "starting_structure": "a calculated one from the Alexandria database"}, "ground_state": {"method": "r²SCAN", "program": "our DFT code", "energy_above_hull_meV_per_atom": 50, "magnetic_order": "none"}, "run_times": {"this_property": ["Our DFT code, r²SCAN single point with Bader charges (8 atoms, 600 k-points): 12 s on 4 vCPUs (AMD EPYC)."]}}